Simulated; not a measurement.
{"formula": "BaPt3Au2", "space_group": "P6/mmm", "property": "surface energy and work function", "of": {"face": "(1 0 -1 0)", "termination": "half a plane of BaPt, with Au at 1.62 Å beneath it as cut"}, "method": {"name": "r²SCAN on a slab", "program": "dft", "known_error": "In our r²SCAN tests, work functions were 0.2 eV too low on average and up to 0.7 (37 faces of 16 crystals), and five elements' mean surface energies within 21% of measurement; compounds' are untested."}, "notes": ["The surface stress is rough: in our test on one face of a metal, it went from 0.8 to 1.9 N/m with the mesh and the thickness.", "The cut leaves half of one plane on each side, and a face that ends in a whole plane can have very different values.", "The slab is bare and stoichiometric. A learned potential (PET-OMat) chose its cut and starting positions, from which r²SCAN relaxed it. A reconstruction may have been missed, and no other thickness was tried.", "The values leave out spin–orbit coupling."], "values": {"surface_energy_J_per_m2": 1.25, "work_function_eV": 2.77, "tensile_surface_stress_averaged_over_directions_N_per_m": 1.3, "outer_atoms_move_out_from_slab_middle_A": {"Ba": -0.26, "Pt": -0.25}}, "structure": {"cell": {"a": 5.613, "c": 4.466}, "sites": [["Ba", "1a", 0, 0, 0], ["Pt", "3g", 0.5, 0, 0.5], ["Au", "2c", "1/3", "2/3", 0]], "relaxed_in": "r²SCAN", "starting_structure": "a calculated one from the Open Quantum Materials Database", "slab": {"atoms": 36, "thickness_A": 14.6, "surface_cell": {"a": 7.17, "b": 7.17, "gamma": 77.0}}}, "ground_state": {"method": "r²SCAN", "program": "dft", "energy_above_hull_meV_per_atom": 3, "magnetic_order": "none"}, "notes_on_the_results": {"notes": ["The cut breaks 23.9 Ba–Pt (3.59 Å), 12.0 Ba–Au (3.24 Å), 8.0 Pt–Au (2.76 Å), 8.0 Pt–Pt (2.81 Å) and 4.0 Au–Au (3.24 Å) bonds per nm², for the two new faces together.", "Another cut of this face gives 1.29 J/m², as the mean of its two sides."]}, "run_times": {"this_property": ["The learned potential PET-OMat, first guess at the structure, which DFT may not use (6 atoms): 7 s on 4 vCPUs (Intel Xeon).", "The learned potential PET-OMat, screening and relaxations of candidate slabs, 4 runs (at most 112 atoms): from 35 s (1 face) to 2.7 min (12 faces) on 16 vCPUs (AMD EPYC), summing to 4.8 min.", "r²SCAN relaxation in a fixed cell, 3 runs (cell with vacuum): from 18 s (24 atoms, 49 k-points, 4 steps) to 1.9 min (48 atoms, 28 k-points, 5 steps) on 16 vCPUs (AMD EPYC), summing to 3.1 min.", "r²SCAN single point, 4 runs: from 23 s (24 atoms, 100 k-points, cell with vacuum) to 97 s (48 atoms, 60 k-points, cell with vacuum) on 16 vCPUs, summing to 4.1 min.", "r²SCAN single point, 2 runs (6 atoms): 27 s (1,500 k-points) and 93 s (1,792 k-points) on 4 vCPUs (Intel Xeon).", "r²SCAN relaxation in a fixed cell (60 atoms, 18 k-points, cell with vacuum, 5 steps): 3.0 min on 16 vCPUs (AMD EPYC).", "r²SCAN relaxation in a fixed cell, 2 runs (cell with vacuum): 4 s (18 atoms, 63 k-points, 4 steps) and 5 s (36 atoms, 36 k-points, 5 steps) on one H100 GPU.", "r²SCAN single point (60 atoms, 32 k-points, cell with vacuum): 7 s on one H100 GPU.", "r²SCAN single point, 3 runs: from 75 s (18 atoms, 130 k-points, cell with vacuum) to 6.6 min (12 atoms, 896 k-points) on 4 vCPUs, summing to 11 min.", "r²SCAN single point, 2 runs: 21 s (12 atoms, 896 k-points) and 1.9 min (36 atoms, 64 k-points, cell with vacuum) on 16 vCPUs (AMD EPYC).", "Together these used 5.4 vCPU-hours and 16 s of an H100.", "These runs were for 6 cuts of its faces together."]}}